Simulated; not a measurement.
{"formula": "Pu3PbH", "space_group": "Pm-3m", "property": "Bader charges", "method": {"name": "r²SCAN, with Bader's analysis of the density", "program": "our DFT code", "known_error": "In our tests on over 100 crystals, our DFT code's and VASP's mean charges of an element differed by 0.01 e in the median, and by about 0.3 e at most, in perchlorates, where our DFT code's match a calculation with all the electrons."}, "notes": ["A Bader charge is not an oxidation state: in a salt it's usually smaller, and in an alloy it also counts how the atoms share the space.", "Our own script averages the atoms' charges, and gives any maximum of the density on a bond between two like atoms of a non-metal or metalloid to those atoms.", "Electrons between the atoms, as in an electride, count as an atom's unless the density has a maximum there.", "The values leave out spin–orbit coupling.", "The remaining notes are on the crystal's structure and ground state.", "A partly filled 5f shell has several states in r²SCAN, and a calculation can end in one that is up to 0.1 eV per atom above the lowest, with another gap and another ranking of the magnetic orders. In our tests, r²SCAN's volumes for metals with moments on plutonium ran from 6% too small to 10% too large.", "The ground state's moments on plutonium are the spins alone, without the orbital moments that spin–orbit coupling brings. The real moments on plutonium, and their order, may be quite different, and in many such metals they vanish.", "DFT can miss strong correlation in the 5f bands of plutonium, so the real states at the Fermi level may be quite different.", "r²SCAN can give a metal moments that are too large, or that the real one lacks, and can choose the wrong order."], "caution": "The crystal's structure or ground state is in some doubt; see the notes after the results.", "values": {"mean_charges_e": {"Pu": 0.73, "Pb": -1.51, "H": -0.68}, "mean_basin_volumes_Å3": {"Pu": 24.8, "Pb": 35.4, "H": 6.3}}, "structure": {"cell": {"a": 4.879}, "sites": [["Pu", "3c", 0, 0.5, 0.5], ["Pb", "1a", 0, 0, 0], ["H", "1b", 0.5, 0.5, 0.5]], "relaxed_in": "r²SCAN", "starting_structure": "a calculated one from the Alexandria database"}, "ground_state": {"method": "r²SCAN", "program": "our DFT code", "energy_above_hull_meV_per_atom": 0, "magnetic_order": "ferromagnetic"}, "notes_on_the_results": {"notes": ["The remaining notes are on the crystal's structure and ground state.", "Spin–orbit coupling takes the ground state's density of states at the Fermi level from 2.42 to 1.05 per eV per atom. So large a change may come from a sharp peak, and is then unreliable."]}, "run_times": {"this_property": ["Our DFT code, r²SCAN single point with Bader charges (5 atoms, 686 k-points, spin-polarised): 47 s on 4 vCPUs (Intel Xeon)."]}}